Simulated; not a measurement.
{"formula": "C6H8Br2HgN2", "space_group": "P-1", "property": "spin–orbit splittings at the band edges", "method": {"name": "r²SCAN with spin–orbit coupling", "program": "dft", "known_error": "In our tests on 11 semiconductors with no atom heavier than tellurium, r²SCAN's split-off energies were typically 5% under the measured ones (in Carrier and Wei, arXiv:cond-mat/0403409), while its gaps are usually too narrow, and its spin splittings have had only one test against measurement (Sakano et al., arXiv:1205.3005)."}, "notes": ["The bands, and so the gap, were made self-consistent with spin–orbit coupling, with no atom moved.", "The crystal has an inversion, which with time reversal keeps every level twofold, so no band's spins are split.", "Coordinates of k are in the reciprocal axes of the conventional cell.", "The remaining notes are on the crystal's structure and ground state.", "The gap in r²SCAN+rVV10 is typically 20 to 30% too narrow, by our tests."], "structure": {"cell": {"a": 3.972, "b": 10.283, "c": 12.102, "alpha": 105.68, "beta": 94.95, "gamma": 98.64}, "sites": [["N", "2i", 0.1575, 0.3613, 0.0723], ["N", "2i", 0.2257, 0.2475, 0.2533], ["H", "2i", 0.0879, 0.8428, 0.1211], ["H", "2i", 0.1217, 0.9212, 0.8483], ["H", "2i", 0.2632, 0.3889, 0.7432], ["H", "2i", 0.3394, 0.9449, 0.0507], ["H", "2i", 0.3304, 0.4291, 0.8978], ["H", "2i", 0.4462, 0.7868, 0.0617], ["H", "2i", 0.3613, 0.6405, 0.1856], ["H", "2i", 0.4329, 0.5749, 0.6584], ["Hg", "2i", 0.2606, 0.1517, 0.423], ["C", "2i", 0.0135, 0.7642, 0.9365], ["C", "2i", 0.0189, 0.1793, 0.1556], ["C", "2i", 0.2345, 0.8398, 0.0483], ["C", "2i", 0.3623, 0.4306, 0.1706], ["C", "2i", 0.3982, 0.3717, 0.2616], ["C", "2i", 0.4535, 0.429, 0.8203], ["Br", "2i", 0.2342, 0.0486, 0.6632], ["Br", "2i", 0.2232, 0.6702, 0.4666]], "relaxed_in": "r²SCAN+rVV10", "starting_structure": "a measured one from the Crystallography Open Database"}, "values": {"r²SCAN_gap_without_the_coupling_eV": 3.04, "r²SCAN_gap_with_the_coupling_eV": 3.0, "valence_top_at": "zone-boundary point k = (0, 0.5, 0)", "conduction_bottom_at": "near k = (−0.46, 0.5, 0.17)", "valence_spin_splitting_meV": 0, "valence_spin_splitting_coefficient_α_eV_Å": 0, "conduction_spin_splitting_meV": 0, "conduction_spin_splitting_coefficient_α_eV_Å": 0}, "ground_state": {"method": "r²SCAN+rVV10", "program": "dft", "energy_above_hull_meV_per_atom": 235, "magnetic_order": "none"}, "notes_on_the_results": {"notes": ["Without the coupling, neither edge is a threefold level that lies clear of the other bands, so no split-off energy is given."]}, "run_times": {"this_property": ["r²SCAN single point, 2 runs (38 atoms): 10 s (108 k-points) and 15 s (24 k-points) on 16 vCPUs.", "r²SCAN single point with band energies, 2 runs (38 atoms, 24 k-points): 14 s (bands at 114 k-points) and 19 s (bands at 67 k-points) on 16 vCPUs.", "r²SCAN+SOC single point with band energies (38 atoms, 24 k-points, with a search for the band edges over many further k-points): 57 s on 16 vCPUs (Intel Xeon).", "Together these used 31 vCPU-minutes."]}}